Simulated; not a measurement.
{"formula": "Ce2TaS6", "space_group": "P2_1/c", "property": "orbital make-up of the electronic states", "method": {"name": "r²SCAN, with Löwdin's projections of the states", "program": "our DFT code", "known_error": "In our tests on 61 crystals, our DFT code and VASP agreed within 0.05 eV on a centre and 1 point on a share nine times in ten, but another choice of orbitals often changes a share by 10 to 60% of itself, and typically moves a centre by 0.1 eV, or by 0.3 for an early metal's d and 0.7 for a metal's p."}, "notes": ["Our DFT code projects the states on free atoms' orbitals, made orthogonal by Löwdin's method, and our own script averages over energy, so counts and shares are approximate.", "A shell's centre is the mean energy of the middle 80% of its filled states, over all its element's atoms, and its marks are the means around their 10% and 90% points. Its count includes its share of the bonds, so a formally empty shell has one too.", "Energies are from the Fermi level, and states are counted down to −12 eV, or −17 for Ce 5d, Ta 5d and S 3p. A shell may have gaps between its marks, so its centre is a mean and needn't be a level. Weight in a distant band can pull a mark far out, and the centre too.", "Densities of states are of both spins, and are converged to about 5%, except beside narrow peaks and in dips. Those at the Fermi level are averaged over about 0.1 eV, so beside a steep edge they take in its tail.", "The rest of the states lies in shells that aren't named, such as most elements' outer s, or in no orbital, as between the atoms. Most metals' empty p shells aren't projected on, so their neighbours' counts and shares take in part of that weight.", "The d shell of Ce is wide enough to take in part of the neighbours' states, so its weight in the filled states and at the Fermi level can be too high.", "These states are calculated without spin–orbit coupling, which would split Ce 4f and Ta 5d.", "The remaining notes are on the crystal's structure and ground state.", "r²SCAN leaves the 4f electron of trivalent Ce at the Fermi level, which can make an insulator a metal. A partly filled 4f shell has several states in r²SCAN, and a calculation can end in one that is up to 0.1 eV per atom above the lowest.", "r²SCAN can give a metal moments that are too large, or that the real one lacks, and can choose the wrong order."], "caution": "The crystal's structure or ground state is in some doubt; see the notes after the results.", "structure": {"cell": {"a": 6.257, "b": 7.313, "c": 10.683, "beta": 124.31}, "sites": [["Ce", "4e", 0.2841, 0.1141, 0.7491], ["Ta", "2a", 0, 0, 0], ["S", "4e", 0.1399, 0.0335, 0.2617], ["S", "4e", 0.211, 0.7006, 0.0587], ["S", "4e", 0.3843, 0.1652, 0.0576]], "relaxed_in": "r²SCAN", "starting_structure": "a calculated one from the Alexandria database"}, "values": {"filled_shells": {"Ce 5d": {"electrons_per_atom": 1.9, "centre_eV": null, "lower_mark_eV": null, "upper_mark_eV": -1.6}, "Ce 4f": {"electrons_per_atom": 1.1, "centre_eV": -0.85, "lower_mark_eV": -2.6, "upper_mark_eV": 0.0}, "Ta 5d": {"electrons_per_atom": 3.5, "centre_eV": null, "lower_mark_eV": null, "upper_mark_eV": -2.2}, "S 3p": {"electrons_per_atom": 4.5, "centre_eV": -2.68, "lower_mark_eV": -4.5, "upper_mark_eV": -1.0}}, "states_at_the_fermi_level_per_eV_per_atom": 0.72, "mean_states_per_eV_per_atom_in_ranges_from_the_fermi_level": {"−1.5 to 0 eV": 0.6, "−0.3 to 0 eV": 0.38, "0 to 0.3 eV": 0.37, "0 to 1.5 eV": 1.9}, "shares_at_the_fermi_level_percent": {"Ce 4f": 89, "S 3p": 7, "Ta 5d": 2, "Ce 5d": 1, "the rest": 1}, "states_at_the_fermi_level_per_eV_per_atom_of_its_element": {"Ce 5d": 0.03, "Ce 4f": 2.88, "Ta 5d": 0.11, "S 3p": 0.079}}, "ground_state": {"method": "r²SCAN", "program": "our DFT code", "energy_above_hull_meV_per_atom": 7, "magnetic_order": "ferromagnetic", "kind_of_order_is_decided_in_this_method": false}, "notes_on_the_results": {"notes": ["Part of Ce 5d lies far down, among the s bands, which pull its lower mark down to −12.4 eV, and can pull its centre too, which comes out at −4.31 eV, so neither is given as a value.", "Part of Ta 5d lies far down, among the s bands, which pull its lower mark down to −10.5 eV, and can pull its centre too, which comes out at −4.18 eV, so neither is given as a value.", "Within 1.5 eV of the Fermi level the density of states, per eV and atom and averaged over about 0.1 eV, is highest (5.44) at +1.15 eV. It stays above half of that from +0.98 to +1.33 eV. Within 1.5 eV of the Fermi level it is lowest (0.054) at +0.25 eV.", "The remaining notes are on the crystal's structure and ground state.", "The magnetic order is undecided, since the lowest states are too close to rank with confidence."]}, "run_times": {"this_property": ["Our DFT code, r²SCAN single point with density of states (18 atoms, 120 k-points, 792-point k-mesh for the density of states, spin-polarised): 2.7 min on 16 vCPUs (AMD EPYC)."]}}